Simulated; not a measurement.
{"formula": "Nb2O5", "space_group": "C2/m", "property": "effective masses", "method": {"name": "r²SCAN without spin–orbit coupling or phonons, as the bare bands' conductivity masses, averaged over each edge's carriers at 300 K", "program": "The DFT code and BoltzTraP2 26.3.1", "known_error": "We have no test on bands as narrow as its holes', whose masses depend strongly on the functional, and whose real carriers often hop as small polarons, while in our tests the electrons' masses of 12 semiconductors were 8% off HSE06's."}, "notes": ["A carrier's mass is the harmonic mean over directions.", "The distance to the next band is the least at one k-point, among the states within 0.1 eV of the edge.", "A density-of-states mass gives the effective density of states at 300 K, and can lie under the conductivity mass where a band isn't parabolic.", "Values are capped at 50 mₑ. A heavier mass is only rough, and the interpolation's noise can make it far too light.", "Coordinates of k are in the reciprocal axes of the conventional cell.", "The remaining notes are on the crystal's structure and ground state.", "The gap in r²SCAN is typically 20 to 30% too narrow, by our tests."], "structure": {"cell": {"a": 28.752, "b": 3.8, "c": 17.712, "beta": 125.08}, "sites": [["Nb", "4i", 0.0203, 0, 0.3707], ["Nb", "4i", 0.0613, 0, 0.1015], ["Nb", "4i", 0.0751, 0, 0.9024], ["Nb", "4i", 0.1122, 0, 0.6332], ["Nb", "4i", 0.1548, 0, 0.3714], ["Nb", "4i", 0.2079, 0, 0.9021], ["Nb", "4i", 0.2476, 0, 0.6325], ["Nb", "4i", 0.3417, 0, 0.8994], ["O", "4i", 0.015, 0, 0.9403], ["O", "4i", 0.0246, 0, 0.7828], ["O", "4i", 0.0522, 0, 0.6481], ["O", "4i", 0.0652, 0, 0.5004], ["O", "4i", 0.0919, 0, 0.3687], ["O", "4i", 0.102, 0, 0.2238], ["O", "4i", 0.1298, 0, 0.0742], ["O", "4i", 0.1447, 0, 0.9132], ["O", "4i", 0.1689, 0, 0.7802], ["O", "4i", 0.1875, 0, 0.6371], ["O", "4i", 0.2082, 0, 0.5012], ["O", "4i", 0.23, 0, 0.3581], ["O", "4i", 0.2734, 0, 0.0615], ["O", "4i", 0.2855, 0, 0.9148], ["O", "4i", 0.3041, 0, 0.7764], ["O", "4i", 0.3311, 0, 0.6404], ["O", "4i", 0.3764, 0, 0.3557], ["O", "4i", 0.4114, 0, 0.0551], ["O", "4i", 0.4255, 0, 0.9113], ["O", "4i", 0.4808, 0, 0.6472]], "relaxed_in": "r²SCAN", "starting_structure": "a calculated one from the Materials Project"}, "values": {"electron_mass_mₑ": 0.74, "electron_masses_by_direction_mₑ": {"along b": 0.41, "at 17° from c": 1.0, "at 17° from the normal to the bc plane": 1.6}, "electron_density_of_states_mass_mₑ": 0.82, "effective_density_of_conduction_states_at_300_K_per_cm3": 1.9e+19, "conduction_bottom_at": "Γ", "distance_to_the_next_conduction_band_eV": 0.11, "hole_mass_mₑ": 11, "hole_masses_by_direction_mₑ": {"along b": 3.9, "along a": "over 50", "normal to the ab plane": "over 50"}, "hole_density_of_states_mass_mₑ": 9.7, "effective_density_of_valence_states_at_300_K_per_cm3": 7.5e+20, "valence_top_at": "zone-boundary point k = (0.5, 0.5, 0)", "distance_to_the_next_valence_band_eV": 0.01}, "measured": ["Measured on Nb2O5 (α): electron mass 4 m_e (oxygen-deficient, n-type, Seebeck effect)."], "ground_state": {"method": "r²SCAN", "program": "dft", "energy_above_hull_meV_per_atom": 0, "magnetic_order": "none"}, "notes_on_the_results": {"notes": ["Holes, whose edge lies at the zone-boundary point k = (0.5, 0.5, 0): 3.85 mₑ along b, 210 along a and 30000 normal to the ab plane, with a harmonic mean of 11.3. Their density-of-states mass, with all bands and valleys, is 9.67 mₑ. At the edge's own wavevector, the next band lies 0.01 eV lower. Among the states within 0.1 eV of the edge, that vertical distance is no smaller."]}, "run_times": {"this_property": ["r²SCAN single point with band energies, 5 runs (56 atoms, 20 k-points): from 34 s (bands at 32 k-points) to 2.2 min (bands at 235 k-points) on 16 vCPUs, summing to 8.0 min.", "BoltzTraP2, band interpolation and Boltzmann transport (56 atoms, 10 bands, 414 irreducible k-points): 5 s on 4 vCPUs (AMD EPYC).", "Together these used 2.1 vCPU-hours."]}}